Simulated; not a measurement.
{"material": "P6₃/mmc TiSe(10-10) on P6₃/mcm Hf₅Si₃(0001)", "family": "joints between two conductors", "design": {"substrate": "Hf5Si3", "film": "TiSe", "fit": 1}, "method": "One abrupt interface between two stoichiometric slabs in vacuum, at 0 K, with the film strained to the substrate. Indices are on the axes of each space group's standard setting. Each crystal was relaxed beforehand in r²SCAN+rVV10 in VASP. The learned potential PET-MAD ranked its faces and endings, and with D3 chose the arrangement, and but for magnetic metals and some other magnets set the film's thinning and inner displacements and each slab's far face, which DFT holds as they are. r²SCAN+rVV10 in our DFT code (PAW, 480 eV, dipole correction) relaxed up to 6 Å on each side of the interface, and the same atoms of each slab alone, for up to three pairs of endings. The values are those of the pair with the highest work of separation less the cost of its two cuts, which is the potential's less what the bare slabs gain in DFT.", "check_against_measurements": {"summary": "The works were compared with published values for 30 pairs. The 6 pairs of solid elements, whose values rest on estimated surface energies, were 0.27 J/m² off (root mean square), but the 24 of a metal on a carbide, nitride or boride, mostly measured as liquid drops and then raised by 28% (the median by which the solid metals' calculated surface energies exceed their liquids' measured surface tensions), were 1.3 J/m² too high on average, and their differences hardly beat predicting none (1.15 against 1.26 J/m²). The work functions of 41 faces, nearly all of elements, were 0.31 eV off, and 0.11 eV too low on average. Works between other compounds, and the distance, are unchecked. About a fifth of the library was added after this comparison: most of its magnets, ordered alloys and semimetals, every crystal of over 24 atoms, and those with Pr, Nd or a noble gas.", "properties": {"work of separation": {"bar": "missed, with an error in a change of 1.18 J/m², against a bar of 0.45 and 1.44 for predicting no change", "least_change_taken_as_resolved": "1.45 J/m²"}, "contact potential": {"bar": "missed, with an error in a change of 0.41 eV, against a bar of 0.30 and 0.82 for predicting no change", "least_change_taken_as_resolved": "0.45 eV"}}}, "warnings": ["Nothing tests how far the two crystals would react in time, or whether this interface could be grown. Other faces, endings or oxygen contents can give very different values."], "caution": "Some of these results are doubtful; see the notes after them.", "substrate": {"formula": "Hf5Si3", "space_group": "P6_3/mcm", "lattice_lengths_A": [7.846, 7.846, 5.456], "face": "(0001)", "cells_in_the_ending": 1, "outer_planes_before_relaxing": "Hf₂, Hf₃Si₃ at 1.4 Å, Hf₂ at 2.7 Å", "on_the_relaxed_bare_face": "each element's outermost atom lies at a depth of 0.0 Å for Hf and 1.2 Å for Si", "bare_work_function_eV": 3.14}, "film": {"formula": "TiSe", "space_group": "P6_3/mmc", "lattice_lengths_A": [3.415, 3.415, 6.753], "face": "(10-10)", "cells_in_the_ending": 1, "outer_planes_before_relaxing": "Se, Ti₂ at 1.0 Å, Se at 2.0 Å, Se at 3.0 Å", "on_the_relaxed_bare_face": "each element's outermost atom lies at a depth of 0.0 Å for Se and 1.3 Å for Ti", "note": "The lattice lengths are the unstrained crystal's, and the bare levels the strained film's.", "bare_work_function_eV": 3.95}, "fit": "7 cells of TiSe(10-10) on 3 of Hf₅Si₃(0001), with [1-21-3] along [11-20], in 159.9 Å² and 232 atoms; the film is strained by +3.9% and −4.7% in the plane and +0.7% along its normal", "values": {"work_of_separation_J_per_m2": 2.44, "shortest_distance_across_A": 2.55, "contact_potential_eV": 0.8}, "standard_errors": {}, "definitions": {"work_of_separation_J_per_m2": "The energy to part the interface into two relaxed slabs, with the film still strained.", "shortest_distance_across_A": "The shortest distance between an atom of the substrate and one of the film.", "contact_potential_eV": "The film's work function less the substrate's, on the bare faces that join."}, "search": ["the learned potential PET-MAD, with D3's dispersion, relaxed 32 placings of 3 pairs of endings, and has a work of separation of 2.49 J/m² for this one", "Hf₅Si₃ ends, before relaxing and in one cell of its face, in Hf₂, Hf₃Si₃ at 1.4 Å, Hf₂ at 2.7 Å", "TiSe ends, before relaxing and in one cell of its face, in Se, Ti₂ at 1.0 Å, Se at 2.0 Å, Se at 3.0 Å"], "other_endings": ["in the same DFT with Hf₅Si₃ ending in Hf, Hf₃Si₃ at 1.4 Å, Hf₂ at 2.7 Å (the cut goes through a plane of Hf₂, and leaves it partly filled, with Hf), which ranks 0.22 J/m² behind: contact potential +0.75 eV and work of separation 2.30 J/m², with a bare work function of 3.20 eV for Hf₅Si₃ and Se–Hf nearest across (its joined cell's furthest atom, of Ti, moved 2.03 Å; less sure, for a rearranged joined cell)", "in the same DFT with Hf₅Si₃ ending in Hf₃Si₃, Hf₂ at 1.4 Å, Hf₃Si₃ at 2.7 Å, which ranks 0.45 J/m² behind: contact potential −0.29 eV and work of separation 1.96 J/m², with a bare work function of 4.23 eV for Hf₅Si₃ and Se–Si nearest across (its joined cell's furthest atom, of Ti, moved 2.16 Å; less sure, for a rearranged joined cell and the start of a reaction or of mixing)"], "bonding": "shortest distance across 2.55 Å (Ti–Si, the film's atom first); contacts within 1.17 times their covalent radii and 0.7 Å of both atoms' shortest: Ti–Si 3.1 per nm² at 2.55–3.03 Å, Se–Hf 14.4 per nm² at 2.65–3.03 Å, Ti–Hf 14.4 per nm² at 2.68–3.42 Å", "structure": {"cell_A": [[7.846, 0.0, 0.0], [-3.923, 20.384, 0.0], [0.0, 0.0, 38.4]], "symbols": "Hf Hf Hf Si Si Si Hf Hf Hf Hf Hf Si Si Si Hf Hf Hf Hf Hf Si Si Si Hf Hf Hf Hf Hf Si Si Si Hf Hf Hf Hf Hf Si Si Si Hf Hf Hf Hf Hf Si Si Si Hf Hf Hf Hf Hf Si Si Si Hf Hf Hf Hf Hf Si Si Si Hf Hf Hf Hf Hf Si Si Si Hf Hf Hf Hf Hf Si Si Si Hf Hf Hf Hf Hf Si Si Si Hf Hf Hf Hf Hf Si Si Si Hf Hf Hf Hf Hf Si Si Si Hf Hf Hf Hf Hf Si Si Si Hf Hf Hf Hf Hf Si Si Si Hf Hf Se Ti Ti Se Se Ti Ti Se Se Ti Ti Se Se Ti Ti Se Se Ti Ti Se Se Ti Ti Se Se Ti Ti Se Se Ti Ti Se Se Ti Ti Se Se Ti Ti Se Se Ti Ti Se Se Ti Ti Se Se Ti Ti Se Se Ti Ti Se Se Ti Ti Se Se Ti Ti Se Se Ti Ti Se Se Ti Ti Se Se Ti Ti Se Se Ti Ti Se Se Ti Ti Se Se Ti Ti Se Se Ti Ti Se Se Ti Ti Se Se Ti Ti Se Se Ti Ti Se Se Ti Ti Se Se Ti Ti Se", "substrate_atoms": 120, "positions_from_the_learned_potential_A": [[4.88, 5.14, 7.14], [5.94, 0.0, 7.14], [0.96, 1.66, 7.14], [6.32, 2.64, 7.07], [-0.87, 6.8, 7.07], [2.4, 4.16, 7.07], [-0.0, 4.53, 8.19], [3.92, 2.27, 8.19], [6.85, 1.72, 9.76], [5.9, 6.8, 9.76], [2.93, 5.07, 9.76], [5.46, 4.13, 9.71], [0.85, 20.38, 9.71], [1.54, 2.66, 9.71], [3.92, 2.26, 11.07], [-0.0, 4.53, 11.07], [4.91, 5.08, 12.45], [5.86, 0.0, 12.45], [0.99, 1.72, 12.45], [6.31, 2.65, 12.45], [-0.86, 6.79, 12.45], [2.39, 4.14, 12.45], [0.0, 4.53, 13.82], [3.92, 2.26, 13.82], [6.86, 1.71, 15.2], [5.87, 6.79, 15.18], [2.94, 5.11, 15.16], [5.44, 4.11, 15.2], [0.87, 20.38, 15.16], [1.55, 2.68, 15.22], [3.93, 2.2, 16.59], [-0.08, 4.48, 16.61], [4.8, 4.98, 18.01], [1.95, 20.32, 17.87], [0.96, 1.66, 17.91], [6.27, 2.57, 17.96], [-0.91, 6.71, 17.92], [2.31, 4.04, 17.64], [-0.39, 4.37, 19.5], [4.07, 1.98, 19.44], [0.96, 11.94, 7.14], [2.01, 6.8, 7.14], [4.88, 8.45, 7.14], [2.4, 9.43, 7.07], [3.05, 13.59, 7.07], [-1.52, 10.95, 7.07], [3.92, 11.32, 8.19], [0.0, 9.06, 8.19], [2.93, 8.51, 9.76], [1.98, 13.59, 9.76], [-0.99, 11.87, 9.76], [1.54, 10.93, 9.71], [0.85, 6.79, 9.71], [5.46, 9.45, 9.71], [-0.0, 9.06, 11.07], [3.92, 11.32, 11.07], [0.99, 11.87, 12.45], [1.94, 6.79, 12.45], [4.91, 8.51, 12.45], [2.39, 9.45, 12.45], [3.06, 13.59, 12.45], [-1.53, 10.94, 12.45], [3.92, 11.32, 13.82], [0.0, 9.06, 13.82], [2.91, 8.52, 15.19], [2.0, 13.62, 15.25], [-0.98, 11.89, 15.12], [1.54, 10.95, 15.19], [0.82, 6.77, 15.2], [5.45, 9.47, 15.16], [-0.01, 9.04, 16.55], [3.9, 11.39, 16.6], [1.03, 11.95, 17.89], [1.88, 6.75, 17.91], [4.87, 8.52, 17.73], [2.38, 9.49, 17.93], [3.16, 13.7, 18.04], [-1.56, 10.94, 17.72], [3.92, 11.54, 19.44], [-0.05, 9.1, 19.21], [-2.96, 18.73, 7.14], [-1.91, 13.59, 7.14], [0.96, 15.25, 7.14], [-1.52, 16.23, 7.07], [3.05, 0.0, 7.07], [2.4, 17.75, 7.07], [-0.0, 18.12, 8.19], [3.92, 15.85, 8.19], [-0.99, 15.31, 9.76], [1.98, 0.0, 9.76], [2.93, 18.66, 9.76], [-2.39, 17.72, 9.71], [4.77, 13.59, 9.71], [1.54, 16.25, 9.71], [3.92, 15.85, 11.07], [-0.0, 18.12, 11.07], [-2.93, 18.67, 12.45], [-1.98, 13.59, 12.45], [0.99, 15.31, 12.45], [-1.53, 16.24, 12.45], [-0.86, 20.38, 12.45], [2.39, 17.73, 12.45], [0.0, 18.12, 13.82], [3.92, 15.85, 13.82], [-0.94, 15.31, 15.18], [1.99, 0.0, 15.2], [2.98, 18.71, 15.11], [-2.36, 17.72, 15.17], [4.8, 13.6, 15.16], [1.58, 16.29, 15.21], [4.0, 15.84, 16.57], [0.01, 18.16, 16.56], [-2.9, 18.64, 17.86], [-1.88, 13.64, 17.78], [1.09, 15.41, 17.95], [-1.45, 16.3, 17.84], [-0.86, 20.36, 17.97], [2.44, 17.71, 17.67], [-0.16, 18.19, 19.42], [4.29, 15.85, 19.45], [0.01, 19.92, 31.33], [3.41, 1.63, 30.0], [6.13, 0.36, 30.0], [0.85, 0.99, 29.39], [4.77, 0.99, 28.1], [4.02, 3.19, 27.29], [7.2, 1.7, 27.28], [3.93, 19.91, 26.23], [0.09, 19.85, 25.19], [3.12, 1.59, 24.31], [6.23, 0.33, 23.94], [0.82, 0.98, 23.06], [4.48, 1.26, 22.06], [2.19, 0.08, 20.85], [1.67, 19.53, 21.3], [3.77, 19.91, 19.88], [5.61, 2.45, 31.33], [5.09, 4.54, 30.0], [-0.03, 3.27, 30.0], [2.53, 3.9, 29.39], [6.45, 3.9, 28.1], [5.7, 6.1, 27.29], [1.03, 4.61, 27.28], [1.69, 2.44, 26.23], [5.64, 2.44, 25.2], [5.07, 4.71, 24.19], [0.24, 3.17, 24.25], [2.73, 3.87, 23.34], [6.78, 3.89, 22.17], [4.4, 3.93, 21.35], [6.82, 1.68, 20.82], [1.58, 2.66, 20.33], [-0.55, 5.36, 31.33], [-1.07, 7.45, 30.0], [1.65, 6.18, 30.0], [4.21, 6.82, 29.39], [0.28, 6.81, 28.1], [-0.46, 9.01, 27.29], [2.71, 7.52, 27.28], [3.37, 5.35, 26.23], [-0.5, 5.3, 25.31], [-1.3, 7.44, 24.35], [1.81, 6.03, 24.32], [4.23, 6.87, 23.25], [0.26, 6.92, 22.42], [5.86, 6.2, 21.38], [1.32, 4.92, 21.63], [3.24, 5.88, 20.17], [2.81, 11.18, 31.33], [2.29, 13.28, 30.0], [5.01, 12.0, 30.0], [-0.28, 12.64, 29.39], [3.65, 12.63, 28.1], [2.9, 14.84, 27.29], [-1.77, 13.35, 27.28], [-1.12, 11.18, 26.23], [2.82, 11.2, 25.32], [2.02, 13.31, 24.31], [5.14, 12.0, 24.26], [-0.29, 12.6, 23.23], [3.53, 12.57, 22.19], [1.07, 11.65, 21.24], [4.36, 10.24, 21.85], [-1.4, 11.11, 20.55], [1.13, 8.27, 31.33], [0.61, 10.37, 30.0], [3.33, 9.09, 30.0], [5.89, 9.73, 29.39], [1.97, 9.72, 28.1], [1.22, 11.92, 27.29], [4.39, 10.43, 27.28], [5.05, 8.27, 26.23], [1.14, 8.24, 25.34], [0.48, 10.48, 24.36], [3.49, 8.99, 24.44], [5.91, 9.72, 23.64], [2.01, 9.6, 22.46], [-0.42, 9.17, 21.84], [2.78, 8.51, 20.3], [5.35, 8.38, 20.35], [4.49, 14.1, 31.33], [3.97, 16.19, 30.0], [-1.16, 14.92, 30.0], [1.41, 15.55, 29.39], [-2.52, 15.55, 28.1], [-3.26, 17.75, 27.29], [-0.09, 16.26, 27.28], [0.57, 14.09, 26.23], [4.42, 14.15, 25.23], [3.84, 16.39, 24.32], [-1.06, 14.86, 23.97], [1.4, 15.41, 23.1], [-2.83, 15.66, 22.12], [2.33, 14.11, 20.62], [-1.97, 13.4, 21.41], [0.0, 13.7, 19.81], [-1.68, 17.01, 31.33], [-2.19, 19.1, 30.0], [0.53, 17.83, 30.0], [3.09, 18.46, 29.39], [-0.84, 18.46, 28.1], [2.34, 0.28, 27.29], [1.59, 19.17, 27.28], [2.25, 17.0, 26.23], [-1.64, 17.01, 25.2], [-2.35, 19.23, 24.16], [0.71, 17.65, 24.15], [3.09, 18.48, 23.15], [-0.64, 18.42, 22.1], [-3.03, 18.09, 21.28], [-0.42, 15.88, 21.26], [1.92, 16.77, 20.29]], "relaxed_positions_A": [[4.88, 5.14, 7.14], [5.94, 0.0, 7.14], [0.96, 1.66, 7.14], [6.32, 2.64, 7.07], [-0.87, 6.8, 7.07], [2.4, 4.16, 7.07], [-0.0, 4.53, 8.19], [3.92, 2.27, 8.19], [6.85, 1.72, 9.76], [5.9, 6.8, 9.76], [2.93, 5.07, 9.76], [5.46, 4.13, 9.71], [0.85, 20.38, 9.71], [1.54, 2.66, 9.71], [3.92, 2.26, 11.07], [-0.0, 4.53, 11.07], [4.91, 5.08, 12.45], [5.86, 0.0, 12.45], [0.99, 1.72, 12.45], [6.31, 2.65, 12.45], [-0.86, 6.79, 12.45], [2.39, 4.14, 12.45], [0.0, 4.53, 13.82], [3.92, 2.26, 13.82], [6.87, 1.7, 15.2], [5.87, 6.8, 15.17], [2.93, 5.12, 15.14], [5.43, 4.13, 15.22], [0.86, 20.38, 15.16], [1.55, 2.69, 15.28], [3.94, 2.21, 16.61], [-0.08, 4.5, 16.62], [4.79, 5.04, 18.08], [1.95, 20.33, 17.84], [0.94, 1.67, 17.91], [6.25, 2.59, 18.03], [-0.89, 6.75, 17.91], [2.31, 4.04, 17.67], [-0.37, 4.42, 19.53], [4.02, 1.95, 19.5], [0.96, 11.94, 7.14], [2.01, 6.8, 7.14], [4.88, 8.45, 7.14], [2.4, 9.43, 7.07], [3.05, 13.59, 7.07], [-1.52, 10.95, 7.07], [3.92, 11.32, 8.19], [0.0, 9.06, 8.19], [2.93, 8.51, 9.76], [1.98, 13.59, 9.76], [-0.99, 11.87, 9.76], [1.54, 10.93, 9.71], [0.85, 6.79, 9.71], [5.46, 9.45, 9.71], [-0.0, 9.06, 11.07], [3.92, 11.32, 11.07], [0.99, 11.87, 12.45], [1.94, 6.79, 12.45], [4.91, 8.51, 12.45], [2.39, 9.45, 12.45], [3.06, 13.59, 12.45], [-1.53, 10.94, 12.45], [3.92, 11.32, 13.82], [0.0, 9.06, 13.82], [2.92, 8.53, 15.19], [2.0, 13.63, 15.22], [-0.97, 11.9, 15.11], [1.54, 10.96, 15.18], [0.82, 6.78, 15.16], [5.45, 9.49, 15.16], [-0.01, 9.06, 16.54], [3.92, 11.41, 16.61], [1.05, 11.93, 17.81], [1.91, 6.78, 17.83], [4.89, 8.55, 17.75], [2.39, 9.51, 17.91], [3.17, 13.69, 18.08], [-1.53, 10.96, 17.74], [3.97, 11.55, 19.5], [-0.04, 9.11, 19.21], [-2.96, 18.73, 7.14], [-1.91, 13.59, 7.14], [0.96, 15.25, 7.14], [-1.52, 16.23, 7.07], [3.05, 0.0, 7.07], [2.4, 17.75, 7.07], [-0.0, 18.12, 8.19], [3.92, 15.85, 8.19], [-0.99, 15.31, 9.76], [1.98, 0.0, 9.76], [2.93, 18.66, 9.76], [-2.39, 17.72, 9.71], [4.77, 13.59, 9.71], [1.54, 16.25, 9.71], [3.92, 15.85, 11.07], [-0.0, 18.12, 11.07], [-2.93, 18.67, 12.45], [-1.98, 13.59, 12.45], [0.99, 15.31, 12.45], [-1.53, 16.24, 12.45], [-0.86, 20.38, 12.45], [2.39, 17.73, 12.45], [0.0, 18.12, 13.82], [3.92, 15.85, 13.82], [-0.92, 15.3, 15.19], [1.97, 0.01, 15.19], [2.97, 18.71, 15.1], [-2.37, 17.72, 15.16], [4.81, 13.61, 15.16], [1.59, 16.3, 15.26], [4.04, 15.85, 16.6], [-0.01, 18.16, 16.57], [-2.91, 18.64, 17.81], [-1.85, 13.65, 17.78], [1.11, 15.4, 17.97], [-1.41, 16.3, 18.04], [-0.87, 20.37, 17.98], [2.42, 17.72, 17.67], [-0.09, 18.23, 19.43], [4.26, 15.77, 19.48], [0.1, 19.88, 31.48], [3.51, 1.58, 30.15], [6.23, 0.31, 30.15], [0.94, 0.95, 29.54], [4.87, 0.94, 28.25], [4.12, 3.14, 27.43], [7.3, 1.65, 27.43], [4.03, 19.87, 26.38], [0.09, 19.81, 25.34], [3.2, 1.56, 24.4], [6.12, 0.17, 24.02], [0.93, 0.92, 23.16], [4.54, 1.21, 22.1], [2.21, 0.09, 20.88], [1.73, 19.48, 21.34], [3.8, 19.97, 19.84], [5.71, 2.4, 31.48], [5.19, 4.5, 30.15], [0.06, 3.22, 30.15], [2.63, 3.86, 29.54], [6.55, 3.85, 28.25], [5.8, 6.05, 27.43], [1.13, 4.57, 27.43], [1.79, 2.4, 26.38], [5.73, 2.36, 25.34], [5.2, 4.68, 24.37], [0.55, 3.27, 24.24], [2.94, 3.86, 23.37], [6.81, 3.84, 22.27], [4.51, 4.07, 21.2], [6.79, 1.75, 20.7], [1.55, 2.65, 20.36], [-0.46, 5.32, 31.48], [-0.97, 7.41, 30.15], [1.75, 6.14, 30.15], [4.31, 6.77, 29.54], [0.38, 6.77, 28.25], [-0.36, 8.97, 27.43], [2.81, 7.48, 27.43], [3.47, 5.31, 26.38], [-0.39, 5.24, 25.46], [-1.2, 7.37, 24.49], [1.89, 5.92, 24.46], [4.29, 6.82, 23.41], [0.37, 6.84, 22.59], [5.95, 6.18, 21.62], [1.33, 4.78, 21.78], [3.03, 5.93, 20.21], [2.91, 11.14, 31.48], [2.39, 13.23, 30.15], [5.11, 11.96, 30.15], [-0.18, 12.6, 29.54], [3.75, 12.59, 28.25], [3.0, 14.79, 27.43], [-1.67, 13.3, 27.43], [-1.02, 11.13, 26.38], [2.85, 11.21, 25.41], [1.94, 13.25, 24.23], [5.17, 11.94, 24.34], [-0.31, 12.54, 23.27], [3.57, 12.48, 22.22], [1.11, 11.58, 21.27], [4.44, 10.14, 21.92], [-1.4, 11.03, 20.63], [1.23, 8.23, 31.48], [0.71, 10.32, 30.15], [3.43, 9.05, 30.15], [5.99, 9.68, 29.54], [2.06, 9.68, 28.25], [1.32, 11.88, 27.43], [4.49, 10.39, 27.43], [5.15, 8.22, 26.38], [1.24, 8.21, 25.48], [0.56, 10.45, 24.4], [3.61, 9.01, 24.54], [6.01, 9.66, 23.72], [2.09, 9.51, 22.51], [-0.34, 9.06, 21.87], [2.79, 8.57, 20.25], [5.39, 8.23, 20.38], [4.59, 14.05, 31.48], [4.07, 16.14, 30.15], [-1.06, 14.87, 30.15], [1.5, 15.51, 29.54], [-2.42, 15.5, 28.25], [-3.16, 17.7, 27.43], [0.01, 16.21, 27.43], [0.66, 14.05, 26.38], [4.39, 14.12, 25.31], [4.07, 16.48, 24.44], [-1.25, 14.71, 23.97], [1.15, 15.42, 23.05], [-2.86, 15.63, 22.14], [2.34, 14.15, 20.8], [-1.9, 13.39, 21.39], [0.11, 13.58, 19.77], [-1.58, 16.96, 31.48], [-2.09, 19.06, 30.15], [0.62, 17.78, 30.15], [3.19, 18.42, 29.54], [-0.74, 18.41, 28.25], [2.44, 0.23, 27.43], [1.69, 19.13, 27.43], [2.35, 16.96, 26.38], [-1.44, 16.92, 25.31], [-2.34, 19.12, 24.3], [0.97, 17.79, 24.18], [3.22, 18.46, 23.18], [-0.63, 18.38, 22.11], [-3.01, 18.09, 21.19], [-0.59, 15.79, 20.87], [1.97, 16.79, 20.3]], "largest_force_eV_per_A": 0.032}, "notes_on_the_results": {"warnings": ["The joined cell has rearranged, moving an atom of Ti in TiSe by 1.6 Å, and another search could end elsewhere.", "The calculated cell of TiSe differs in shape from its measured one by over 5%, so the fit and the strains may not be the real crystal's."]}, "run_times": ["structure search with the learned potential PET-MAD and D3 (232 atoms): 701 s on 16 vCPUs (AMD EPYC).", "r²SCAN+rVV10 relaxation of a slab in our DFT code, 7 runs (112 to 232 atoms): 204 to 2,664 s each on 16 vCPUs (AMD EPYC, Intel Xeon).", "r²SCAN+rVV10 single point of a slab in our DFT code, 3 runs (232 atoms): 387 to 712 s each on 60 vCPUs (Intel Xeon).", "r²SCAN+rVV10 single point of a slab in our DFT code, 4 runs (112 to 120 atoms): 115 to 288 s each on 16 vCPUs (AMD EPYC, Intel Xeon)."]}